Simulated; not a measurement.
{"formula": "Ca2Mg3Au2", "space_group": "C2/m", "property": "electric field gradients and quadrupole couplings", "method": {"name": "r²SCAN", "program": "dft", "known_error": "These runs use's own PAW data, which differ from the ground state's."}, "notes": ["The gradients are for atoms at rest. Vzz is the tensor's principal value of largest size. A coupling is the size of eQVzz/h, for the isotope's tabulated quadrupole moment Q (Stone, IAEA, INDC(NDS)-0833, 2021). A site's number counts its element's sites in the structure's order.", "Spin–orbit coupling is left out, which can move the gradients at and beside Au. In our tests it moved some heavy elements' by next to nothing, and Bi's in Bi₂Se₃ by over half."], "caution": "Some of these results are doubtful; see the notes after them.", "values": {"sites": {"Ca": {"Vzz_1e21_V_per_m2": -1.79, "asymmetry": 0.7, "isotope": "43Ca", "quadrupole_coupling_size_MHz": 1.77, "highest_NQR_line_MHz": 0.359}, "Mg1": {"Vzz_1e21_V_per_m2": 2.42, "asymmetry": 0.06, "isotope": "25Mg", "quadrupole_coupling_size_MHz": 11.6, "highest_NQR_line_MHz": 3.49}, "Mg2": {"Vzz_1e21_V_per_m2": -0.94, "asymmetry": 0.75, "isotope": "25Mg", "quadrupole_coupling_size_MHz": 4.53, "highest_NQR_line_MHz": 1.25}, "Au": {"Vzz_1e21_V_per_m2": 9.69, "asymmetry": 0.55, "Vzz_axis": "along a", "isotope": "197Au", "quadrupole_coupling_size_MHz": 128, "highest_NQR_line_MHz": 67.2}}}, "structure": {"cell": {"a": 10.799, "b": 4.368, "c": 7.709, "beta": 113.72}, "sites": [["Ca", "4i", 0.3576, 0, 0.2109], ["Mg", "2a", 0, 0, 0], ["Mg", "4i", 0.1371, 0, 0.4385], ["Au", "4i", 0.3525, 0, 0.7901]], "relaxed_in": "r²SCAN", "starting_structure": "a calculated one from the Alexandria database"}, "ground_state": {"method": "r²SCAN", "program": "dft", "energy_above_hull_meV_per_atom": 15, "magnetic_order": "none"}, "notes_on_the_results": {"notes": ["By Löwdin's projections in the DFT code, Au's d orbitals hold 9.77 electrons, and dxy + dx²−y² − (dxz + dyz)/2 − dz² is +0.01, with z along the axis of Vzz. These counts move charge from anions to cations, so they compare only between sites with like neighbours, and to about 0.03 electron. A positive imbalance makes Vzz more positive, but uneven p orbitals, which aren't counted, often outweigh it.", "The gradient at Au is less sure than the known error says. Those of linear gold(I) were 11 to 38% too small, and those of square-planar gold(III) up to 1.9 mm/s off, most of all where the measured one is near zero.", "At Ca, Mg1 and Mg2, a coarser mesh of k-points may change the gradient by up to a quarter, or by 0.04 × 10²¹ V/m² where it is small."]}, "run_times": {"this_property": ["r²SCAN single point with electric field gradients (7 atoms, 2,673 k-points): 39 s on 16 vCPUs (Intel Xeon).", "r²SCAN single point with electric field gradients on a coarser k-mesh as a check (7 atoms, 1,152 k-points): 2.1 min on 4 vCPUs (Intel Xeon).", "r²SCAN single point (7 atoms, 525 k-points): 31 s on 4 vCPUs (AMD EPYC).", "Together these used 21 vCPU-minutes."]}}